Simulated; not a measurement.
{"formula": "RhSnIrO6", "space_group": "P4_2nm", "property": "band gap", "method": {"name": "HSE06, without phonons or spin–orbit coupling", "program": "dft", "known_error": "In our one test on a magnet of a 4d or 5d metal HSE06's gap was about 2 eV wider than the measured one, and in 44 magnetic insulators of 3d metals it missed by 0.7 eV on average."}, "notes": ["Whether the gap is direct is judged in the zone of the magnetic cell, which is twice as large as the crystal's primitive cell and folds its bands.", "HSE06 with spin–orbit coupling isn't set up here for magnets.", "Spin–orbit coupling, which is left out, may change this gap.", "An atomic sphere holds only a third to three quarters of a 4d or 5d ion's spin.", "The remaining notes are on the crystal's structure and ground state.", "Without a U, r²SCAN can turn an insulating oxide or halide with moments into a metal.", "The magnetic orders were compared without spin–orbit coupling, which is strong on Ir, and can change which is lowest.", "r²SCAN can give a metal moments that are too large, or that the real one lacks, and can choose the wrong order."], "caution": "Some of these results are doubtful; see the notes after them.", "structure": {"cell": {"a": 4.586, "c": 9.5}, "sites": [["Rh", "2a", 0, 0, 0], ["Sn", "2a", 0, 0, 0.3313], ["Ir", "2a", 0, 0, 0.6636], ["O", "4c", 0.1852, 0.1852, 0.8302], ["O", "4c", 0.1932, 0.1932, 0.502], ["O", "4c", 0.199, 0.199, 0.163]], "relaxed_in": "r²SCAN", "starting_structure": "a calculated one from the Alexandria database"}, "values": {"band_gap_eV": 0.77, "gap_type": "indirect", "least_direct_gap_eV": 0.89, "band_gap_with_spin_orbit_eV": null, "sizes_of_the_largest_moments_within_atomic_spheres_μB": {"Ir": 0.78, "O": 0.12}}, "ground_state": {"method": "r²SCAN", "program": "dft", "energy_above_hull_meV_per_atom": 69, "band_gap_eV": 0.0, "band_gap_with_spin_orbit_eV": 0.0, "magnetic_order": "antiferromagnetic"}, "notes_on_the_results": {"notes": ["HSE06 can hold up moments and open a false gap in a compound of a 4d or 5d metal that is really a metal, as many ruthenates and molybdates are.", "The structure was relaxed as a metal's, since r²SCAN leaves it no gap."]}, "run_times": {"this_property": ["HSE06 single point with band energies, 3 runs (36 atoms, 75 k-points, spin-polarised): from 2.3 min (bands at 6 k-points) to 5.5 min (bands at 3 k-points) on 32 vCPUs, summing to 11 min.", "PBEsol+U single point, 4 runs (36 atoms, 9 k-points, spin-polarised): 10 to 17 s each on 4 vCPUs (AMD EPYC), summing to 51 s.", "PBEsol+U search for the lowest filling of the orbitals (36 atoms, 9 k-points, spin-polarised, light settings): 1.9 min on 4 vCPUs (AMD EPYC).", "Together these used 6.1 vCPU-hours."]}}